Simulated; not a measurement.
{"material": "amorphous SiO₂/largely crystalline HfO₂ with an oxide layer of 75% Ta and 25% Sn", "family": "dipole layers between amorphous silica and largely crystalline hafnia", "design": {"dopant": "Ta", "codopant": "Sn", "share": 25}, "added_cations_1e14_per_cm2": {"Sn": 1.81, "Ta": 5.44}, "method": "Learned potentials made this structure. NEP89 quenched the two films, and PET-MAD relaxed them, and then, with every mass set to 25 u, melted the middle of the stack at 5000 K, held it at 3200 K for 4.5 ps, cooled it to 1400 K in 9 ps and then to 100 K, and relaxed it. r²SCAN at 500 eV (PAW, Γ point, dipole correction) then relaxed it for up to 12 steps, towards 0.12 eV/Å. Atoms tagged 0 stayed where the potentials put them, and those tagged 2 moved as one body. The undoped stacks' and crystalline oxides' values were calculated beforehand in the DFT code, with the same PAW files. A threshold shift is the vacuum step of a blank, which is the same stack with a layer of HfO₂, less this stack's.", "check_against_measurements": "This method missed its check: for six elements, differences between mean shifts were 0.32 V off, where 0.25 was allowed and predicting no change gives 0.44. That supports a large change's direction, and not its size. The other quantities are unchecked. No measured shift was compared for Sn.", "limits": "There is no silicon channel, gate metal or fixed charge, and the layer was put at the interface by hand. The potentials have no explicit long-range electrostatics. PET-MAD's energies favour large dipoles more than r²SCAN's do, so it probably exaggerates differences between layers. The slab's free faces can set its gap. The melt's height is fixed by an assumed volume for each oxide, which the added thickness mostly repeats.", "note": "This is one small glass. Its step scatters from glass to glass by 0.6 to 1.2 V, depending on the layer, so only the mean of many is a prediction. A state's shares are as the DFT code divides it among the atoms, and another division would give other shares.", "zero_of_the_shifts": "The blank only adds HfO₂ to HfO₂, which should shift nothing, yet its vacuum step lies 0.26 ± 0.05 V from that of the stack with no layer, for an unknown cause. So the zero of these shifts is unsure by about that much, and those from the blank were mostly more negative than the measured ones. This layer's mean shift is negative from the blank and positive from the stack with no layer, so the calculation doesn't show which way it moves a threshold.", "threshold_shift_of_all_cells_V": {"mean": -0.155, "standard_error": 0.073, "cells": 118, "mean_from_the_stack_with_no_layer": 0.145}, "r2SCAN": {"vacuum_step_hafnia_less_silica_eV": -1.596, "slab_gap_eV": 3.5, "highest_filled_state_shares": {"O": 0.95, "Si": 0.0, "Hf": 0.05, "Ta": 0.0, "Sn": 0.0}, "lowest_empty_state_shares": {"O": 0.5, "Si": 0.01, "Hf": 0.03, "Ta": 0.11, "Sn": 0.35}, "threshold_shift_V": -0.064, "largest_force_left_eV_per_angstrom": 0.105, "dopants": {"Sn": {"effective_coordination_number": 4.38, "oxygen_bond_angstrom": 1.99, "share_of_its_oxygens_on_Si": 0.11, "share_of_its_oxygens_on_Hf": 0.44}, "Ta": {"effective_coordination_number": 5.09, "oxygen_bond_angstrom": 1.949, "share_of_its_oxygens_on_Si": 0.0, "share_of_its_oxygens_on_Hf": 0.68}}, "Si_O_Si_bridges": 47, "oxygens_on_one_Si": 2, "O_O_bonds": 0}, "structure_from_the_learned_potentials": {"cell_angstrom": [10.5, 10.5, 30.0], "elements": "O O O O O O Si O O O O Si O Si O O O O O O Si Si O O O Si O O Si Si O O Si O O O Si Si O O O Si O Si O Si O O O O O Si Si Si O O Si Si O Si O Si O Si O O O Si O O O Si O Hf Hf O O Hf O Hf Hf O O Hf O O Hf O O O O O Hf Hf Hf O O O O O O Hf O Hf O O O Hf O Hf O Hf Hf Hf O O Hf O O O O O O Hf O O O O O O O O Hf O O O Hf Hf O O Hf Hf O O Ta O O Ta O O Ta O O O O O O O Ta Ta O O O Sn O O Ta O O Sn O", "tags": "011100101001001010101011100101000010110010110100011001110010010011011101122211221122222221111111222122221222111221111121211112221121122121222111111111111111111111111111111", "positions_angstrom": [[5.513, 0.102, 5.709], [9.683, 0.675, 10.049], [10.178, 6.498, 12.398], [6.248, 7.209, 10.537], [1.048, 9.253, 6.472], [4.401, 6.578, 8.597], [4.352, 3.488, 9.844], [0.268, 1.223, 5.668], [5.565, 1.082, 12.738], [9.171, 1.807, 7.654], [7.974, 6.078, 5.54], [4.269, 2.001, 12.418], [6.774, 4.021, 6.518], [9.333, 6.546, 8.281], [8.026, 0.41, 12.182], [2.059, 8.61, 8.786], [9.44, 8.889, 11.51], [5.366, 3.629, 8.599], [9.662, 6.499, 9.865], [2.837, 3.448, 9.159], [5.089, 7.701, 9.532], [8.251, 4.642, 6.318], [6.669, 4.258, 13.099], [7.719, 7.152, 12.718], [4.25, 3.51, 13.071], [6.03, 10.327, 8.723], [4.247, 4.987, 6.555], [6.313, 0.113, 10.281], [10.263, 1.562, 8.806], [2.386, 8.675, 10.34], [8.074, 7.434, 7.726], [4.642, 2.486, 6.3], [9.298, 1.867, 6.034], [9.106, 3.44, 5.596], [0.209, 0.542, 12.467], [2.879, 0.58, 6.208], [6.468, 0.023, 11.914], [0.385, 6.336, 10.951], [4.71, 0.629, 8.182], [7.489, 8.835, 5.613], [2.949, 1.151, 12.9], [4.408, 0.924, 6.592], [1.519, 7.49, 10.985], [1.693, 0.896, 11.893], [7.22, 0.104, 7.669], [5.246, 4.719, 12.478], [5.75, 8.758, 8.486], [9.016, 5.047, 7.707], [2.831, 7.26, 6.652], [1.571, 2.339, 11.185], [2.071, 10.136, 10.941], [1.318, 0.357, 6.588], [1.547, 7.996, 7.378], [1.465, 3.49, 10.066], [3.888, 7.524, 15.959], [1.168, 4.933, 10.733], [7.268, 7.373, 6.293], [4.265, 6.544, 6.975], [6.008, 9.04, 12.438], [5.257, 3.793, 6.987], [1.049, 0.831, 8.125], [6.243, 7.44, 12.154], [5.643, 7.14, 6.333], [7.098, 10.354, 6.057], [4.354, 2.161, 10.788], [3.97, 8.389, 10.494], [0.276, 7.023, 7.661], [9.463, 0.021, 11.538], [0.9, 7.14, 15.656], [0.181, 3.071, 9.205], [8.124, 0.929, 5.396], [9.207, 7.769, 12.701], [2.248, 1.875, 20.579], [0.448, 1.808, 24.174], [0.448, 7.063, 24.172], [5.701, 2.961, 24.595], [9.099, 5.151, 18.051], [5.632, 3.276, 18.919], [9.202, 8.212, 24.597], [9.199, 9.648, 23.068], [0.431, 0.43, 20.465], [9.075, 9.993, 20.938], [2.193, 8.21, 24.598], [7.448, 7.064, 24.177], [7.448, 0.558, 22.587], [3.948, 0.558, 22.585], [2.198, 4.397, 23.075], [5.699, 8.212, 24.604], [9.199, 5.77, 24.546], [5.69, 1.898, 20.62], [8.947, 4.984, 15.203], [2.263, 7.088, 20.744], [5.898, 8.46, 19.473], [2.239, 8.471, 19.28], [7.42, 0.823, 20.407], [0.656, 3.847, 19.208], [7.452, 3.285, 22.781], [3.948, 5.81, 22.59], [0.451, 5.801, 22.592], [7.358, 9.86, 18.937], [0.45, 3.275, 22.783], [3.948, 7.061, 24.176], [5.695, 0.52, 24.542], [2.197, 9.646, 23.067], [4.04, 1.751, 18.714], [0.448, 8.525, 22.774], [2.201, 5.768, 24.547], [5.7, 4.401, 23.071], [5.513, 7.104, 20.825], [4.033, 0.648, 20.443], [6.906, 1.709, 18.378], [5.698, 9.649, 23.073], [9.202, 4.399, 23.074], [7.274, 5.661, 20.462], [3.548, 6.904, 18.496], [1.73, 9.048, 17.249], [7.749, 1.018, 16.704], [5.78, 9.913, 20.951], [2.196, 2.957, 24.603], [1.237, 0.851, 18.594], [3.949, 3.284, 22.786], [3.665, 0.162, 16.137], [2.26, 4.603, 21.0], [3.969, 5.786, 20.402], [5.552, 4.513, 20.978], [9.197, 0.518, 24.541], [3.949, 8.532, 22.788], [0.448, 0.551, 22.589], [6.36, 6.006, 15.471], [9.296, 5.025, 20.848], [7.447, 5.811, 22.593], [9.338, 1.856, 20.18], [9.016, 8.749, 18.665], [9.199, 2.96, 24.6], [5.696, 5.77, 24.545], [3.663, 4.188, 18.996], [7.449, 1.814, 24.17], [0.732, 5.68, 20.408], [7.448, 8.532, 22.786], [2.197, 0.516, 24.539], [3.947, 1.81, 24.171], [10.415, 8.952, 15.762], [2.262, 9.852, 20.896], [7.857, 7.408, 19.626], [2.301, 6.491, 16.896], [9.32, 2.404, 17.389], [6.491, 10.183, 15.96], [5.264, 5.952, 16.952], [4.098, 9.492, 19.044], [4.863, 4.653, 10.877], [2.351, 2.795, 18.868], [5.831, 5.561, 18.801], [0.826, 0.227, 15.357], [3.579, 5.168, 16.459], [5.952, 3.981, 16.901], [5.922, 7.856, 17.509], [1.029, 6.668, 18.53], [5.17, 6.354, 12.765], [1.965, 0.551, 16.758], [9.279, 3.369, 18.893], [9.258, 10.099, 17.054], [7.569, 2.271, 15.24], [7.523, 3.79, 19.597], [4.912, 9.177, 16.348], [1.099, 4.938, 16.656], [9.514, 8.508, 14.101], [9.935, 5.794, 16.507], [9.277, 7.602, 16.987], [0.283, 9.06, 19.51], [7.103, 4.147, 15.049], [2.162, 2.455, 16.993]]}, "structure_after_r2SCAN": {"cell_angstrom": [10.5, 10.5, 30.0], "elements": "O O O O O O Si O O O O Si O Si O O O O O O Si Si O O O Si O O Si Si O O Si O O O Si Si O O O Si O Si O Si O O O O O Si Si Si O O Si Si O Si O Si O Si O O O Si O O O Si O Hf Hf O O Hf O Hf Hf O O Hf O O Hf O O O O O Hf Hf Hf O O O O O O Hf O Hf O O O Hf O Hf O Hf Hf Hf O O Hf O O O O O O Hf O O O O O O O O Hf O O O Hf Hf O O Hf Hf O O Ta O O Ta O O Ta O O O O O O O Ta Ta O O O Sn O O Ta O O Sn O", "tags": "011100101001001010101011100101000010110010110100011001110010010011011101122211221122222221111111222122221222111221111121211112221121122121222111111111111111111111111111111", "positions_angstrom": [[5.513, 0.102, 5.709], [9.677, 0.679, 10.039], [10.2, 6.469, 12.363], [6.266, 7.214, 10.526], [1.048, 9.253, 6.472], [4.401, 6.578, 8.597], [4.347, 3.49, 9.834], [0.268, 1.223, 5.668], [5.598, 1.066, 12.735], [9.171, 1.807, 7.654], [7.974, 6.078, 5.54], [4.316, 2.003, 12.414], [6.774, 4.021, 6.518], [9.333, 6.546, 8.281], [8.048, 0.35, 12.175], [2.059, 8.61, 8.786], [9.495, 8.88, 11.43], [5.366, 3.629, 8.599], [9.677, 6.487, 9.858], [2.837, 3.448, 9.159], [5.094, 7.7, 9.527], [8.251, 4.642, 6.318], [6.804, 4.203, 12.854], [7.772, 7.2, 12.689], [4.359, 3.502, 13.08], [6.03, 10.327, 8.723], [4.247, 4.987, 6.555], [6.312, 0.085, 10.289], [10.263, 1.562, 8.806], [2.4, 8.672, 10.337], [8.074, 7.434, 7.726], [4.642, 2.486, 6.3], [9.298, 1.867, 6.034], [9.106, 3.44, 5.596], [0.224, 0.541, 12.448], [2.879, 0.58, 6.208], [6.486, -0.004, 11.915], [0.416, 6.32, 10.923], [4.71, 0.629, 8.182], [7.489, 8.835, 5.613], [2.983, 1.174, 12.887], [4.408, 0.924, 6.592], [1.543, 7.479, 10.982], [1.719, 0.898, 11.894], [7.22, 0.104, 7.669], [5.321, 4.694, 12.417], [5.75, 8.758, 8.486], [9.016, 5.047, 7.707], [2.831, 7.26, 6.652], [1.586, 2.334, 11.179], [2.097, 10.128, 10.953], [1.318, 0.357, 6.588], [1.547, 7.996, 7.378], [1.468, 3.48, 10.06], [4.363, 7.386, 15.549], [1.198, 4.925, 10.718], [7.268, 7.373, 6.293], [4.265, 6.544, 6.975], [5.998, 9.017, 12.479], [5.257, 3.793, 6.987], [1.049, 0.831, 8.125], [6.284, 7.426, 12.138], [5.643, 7.14, 6.333], [7.098, 10.354, 6.057], [4.387, 2.171, 10.787], [3.984, 8.385, 10.496], [0.276, 7.023, 7.661], [9.489, 0.009, 11.515], [1.3, 7.038, 15.264], [0.181, 3.068, 9.206], [8.124, 0.929, 5.396], [9.272, 7.772, 12.628], [2.696, 1.734, 20.195], [0.91, 1.654, 23.802], [0.911, 6.909, 23.801], [6.163, 2.807, 24.224], [9.565, 5.015, 17.703], [6.089, 3.129, 18.527], [9.664, 8.058, 24.225], [9.661, 9.494, 22.697], [0.917, 0.293, 20.088], [9.528, 9.821, 20.532], [2.656, 8.056, 24.227], [7.91, 6.91, 23.806], [7.91, 0.404, 22.216], [4.41, 0.404, 22.214], [2.661, 4.243, 22.704], [6.161, 8.058, 24.233], [9.661, 5.616, 24.174], [6.154, 1.754, 20.234], [9.336, 4.865, 14.865], [2.728, 6.928, 20.368], [6.327, 8.339, 19.105], [2.715, 8.328, 18.931], [7.872, 0.691, 20.048], [1.128, 3.694, 18.825], [7.914, 3.131, 22.409], [4.411, 5.656, 22.219], [0.914, 5.647, 22.221], [7.769, 9.743, 18.589], [0.912, 3.121, 22.412], [4.41, 6.907, 23.805], [6.158, 0.366, 24.171], [2.66, 9.492, 22.696], [4.508, 1.594, 18.339], [0.91, 8.371, 22.402], [2.663, 5.614, 24.175], [6.162, 4.247, 22.7], [5.962, 6.958, 20.441], [4.484, 0.508, 20.089], [7.358, 1.582, 17.946], [6.16, 9.495, 22.701], [9.664, 4.245, 22.703], [7.733, 5.518, 20.086], [4.031, 6.764, 18.1], [2.252, 8.854, 16.891], [8.251, 0.922, 16.314], [6.244, 9.774, 20.6], [2.659, 2.803, 24.232], [1.785, 0.671, 18.213], [4.411, 3.13, 22.415], [4.244, -0.028, 15.744], [2.717, 4.45, 20.634], [4.431, 5.63, 20.034], [6.016, 4.367, 20.604], [9.66, 0.364, 24.169], [4.412, 8.378, 22.416], [0.91, 0.397, 22.217], [6.823, 5.941, 15.192], [9.759, 4.866, 20.474], [7.91, 5.657, 22.221], [9.807, 1.694, 19.785], [9.452, 8.653, 18.398], [9.661, 2.806, 24.229], [6.159, 5.616, 24.174], [4.119, 4.032, 18.629], [7.911, 1.66, 23.798], [1.198, 5.516, 20.034], [7.91, 8.378, 22.414], [2.659, 0.362, 24.168], [4.41, 1.656, 23.8], [10.839, 8.846, 15.502], [2.715, 9.711, 20.554], [8.293, 7.268, 19.27], [2.723, 6.398, 16.504], [9.812, 2.275, 17.005], [7.095, 10.02, 15.472], [5.669, 5.857, 16.629], [4.531, 9.358, 18.757], [4.818, 4.677, 10.856], [2.817, 2.626, 18.454], [6.29, 5.424, 18.435], [1.345, 0.051, 15.039], [4.001, 5.063, 16.097], [6.342, 3.858, 16.528], [6.356, 7.774, 17.13], [1.526, 6.505, 18.151], [5.255, 6.316, 12.767], [2.543, 0.355, 16.386], [9.744, 3.23, 18.516], [9.737, 10.0, 16.802], [8.019, 2.2, 14.878], [7.98, 3.635, 19.221], [5.517, 8.988, 15.736], [1.524, 4.835, 16.249], [9.686, 8.513, 13.991], [10.357, 5.684, 16.141], [9.77, 7.482, 16.741], [0.774, 8.923, 19.149], [7.473, 4.055, 14.725], [2.651, 2.271, 16.579]]}, "run_times": ["melt and quench of 2 cells with the learned potential PET-MAD, 64 runs (171 atoms): 2,475 to 5,397 s each on 4 vCPUs (AMD EPYC, Intel Xeon).", "r²SCAN relaxation, 128 runs (171 atoms): 139 to 2,448 s each on 16 vCPUs (AMD EPYC, Intel Xeon).", "HSE06 single point, 4 runs (171 atoms): 484 to 1,053 s each on 16 vCPUs (AMD EPYC, Intel Xeon)."]}